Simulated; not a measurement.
{"step": "Ni(tmeda)Cl2* → Ni(CH3N(CH2)CH2CH2N(CH3)CH3)Cl2* + H*", "abbreviations": {"tmeda": "tetramethylethylenediamine, C6H16N2"}, "face": "NiAl(110)", "about": "Part of a network of reactions for the thermal atomic layer deposition of NiAl on itself. The slab was cut from the crystal at rev-vdW-DF2's lattice (a = 2.881 Å), and is 6.2 Å thick, with its lowest 50% of atoms held and Al and Ni outermost. In rev-vdW-DF2 it had the lowest surface energy of 8 endings of 5 low-index faces that aren't polar, each in its smallest cell, at chemical potentials midway between those of the film's equilibria with its two neighbouring solids. In rev-vdW-DF2's tests of this slab with Cl, CO and an adatom, a finer k-mesh than the energies' moved an energy of adsorption by up to 0.02 eV (1.2%), a wider cell (where the site was the same) by 0.01 eV (1.1%), and more held layers by 0.04 eV (2.9%), where the percentages are of those energies' mean size.", "method": "Plane-wave PAW DFT in our DFT code. rev-vdW-DF2 made the structures and vibrations, from starts that learned potentials proposed, and r²SCAN+rVV10, optB88-vdW and RPBE are single points on those structures. optB88-vdW is close kin to rev-vdW-DF2, so their agreement shows little, and RPBE has no dispersion, so it binds large fragments too weakly. A star marks what is adsorbed. Each fragment is alone in its cell on a clean face, where a film that grows is crowded and rough. Energies are electronic, with no zero-point energy unless they say so. The slab is Al56Ni56, with its lowest 56 atoms held, in a cell of 1.64 nm² by 25 Å, with a dipole correction. Its k-mesh is 2×2 shifted for structures and 3×3 for energies, which are extrapolated from a Gaussian smearing of 0.2 eV. Each energy had a search for lower electronic states. rev-vdW-DF2's also tested for a magnet, and the other methods have spin only where it found one. Wavenumbers are with the slab held still, so by the reduced mass the stretch of a bond to one of its atoms is too low, by up to about half where that atom is much the lighter. Reactants and products are each at their lowest found, and apart, from runs that aren't among those timed here. For a metal complex that any cycle doses, a whole silane, H2, O2, O3 and N2O, that is only among the forms in which it lands from the gas. Free molecules and solids were relaxed in rev-vdW-DF2 too, in cells and meshes of their own, and each method has one cutoff for them and the slab. Atoms count as bonded within 1.22 times the sum of their covalent radii plus 0.1 Å, and hollows of different stacking aren't told apart.", "search": "The learned potential PET-MAD began 18 scans and 40 guesses with the bonds half made, and refined the lowest, which it also tried at 24 other places. Another learned potential climbed from 32 copies of the lowest tops. DFT tried 3 of the lowest paths, and a lower one may exist. Moves between sites and conformers are taken to be faster than the step. One calculator jumped between all these structures, which is the likely cause of any warning on its trajectory's energy.", "known_errors": ["Against 15 barriers of small molecules on Ru, Rh, Ir and NiAl, derived from measurements (three are those of functionals that match molecular beams, one of them RPBE), the mean absolute error was 0.41 eV (46% of the mean size) in rev-vdW-DF2, 0.50 (55%) in r²SCAN+rVV10, 0.35 (39%) in optB88-vdW and 0.16 (18%) in RPBE. On average rev-vdW-DF2 put the 7 from the gas 0.56 eV (77%) too low, the 5 splittings on the surface 0.29 eV (31%) too low and the 3 recombinations 0.28 eV (22%) too high. In rev-vdW-DF2, 29 differences between them of over 0.2 eV (0.87 on average) were 58% off, and 86% had the right sign. So rev-vdW-DF2 missed our pass mark (0.2 eV and 25%, with differences under 50% off and 85% right in sign). RPBE met it. Trends between faces are barely tested. No measured case had a halogen, a precursor or a large ligand, or was on Mo or a silicide.", "In all 26 whole reactions that were checked against tabulated enthalpies (of metal halides, carbonyls and RuO₄), all four methods put the way from the gaseous precursor to the film too far uphill, by a mean 1.6 to 1.9 eV a molecule (47% to 57% of the mean size). Their spread doesn't show this error, and how it's shared among the steps is unknown.", "A random 162 steps were searched again on PET-MAD alone, about three times as hard and from another seed. In rev-vdW-DF2 its top was over 0.1 eV lower (about 14% of a typical barrier) in 24, and that much higher in 11. Only 10 of the lower ones were converged saddles that lead to the products, and those were at most 0.5 eV lower.", "As a test of the program alone, VASP made r²SCAN+rVV10 single points on the same structures for 1099 steps of smaller fragments without spin. Its barriers differed from our DFT code's by a mean 0.004 eV (0.6% of their mean size), and by at most 0.03."], "outcome": "The top is a saddle that was converged on DFT's forces, with a negative curvature along its mode. DFT relaxations from its two sides gave the structures before and after it. Those could stop at 0.05 eV/Å, so either may be a shelf and no true minimum.", "top_above_the_reactants_eV": {"rev-vdW-DF2": 1.34, "r²SCAN+rVV10": 1.31, "optB88-vdW": 1.43, "RPBE": 1.69, "range": "0.38 eV, 26% of their mean size (0.12 eV without RPBE)"}, "top_above_the_free_molecule_eV": {"rev-vdW-DF2": -0.27, "r²SCAN+rVV10": -0.14, "optB88-vdW": -0.33, "RPBE": 1.6, "range": "1.93 eV, 330% of their mean size (0.19 eV without RPBE)", "signs": "differ, but only by RPBE's"}, "reaction_energy_eV": {"rev-vdW-DF2": -0.36, "r²SCAN+rVV10": -0.24, "optB88-vdW": -0.28, "RPBE": 0.24, "range": "0.60 eV, 214% of their mean size (0.12 eV without RPBE)", "signs": "differ, but only by RPBE's"}, "rates": {"about": "By transition-state theory, at kT/h over the highest in free energy of the top and the two sides, with no tunnelling, diffusion or count of equivalent paths. Where two fragments meet, a constant is per site, and is to be multiplied by both coverages. The adsorbate's atoms vibrate harmonically on a rigid slab, with imaginary modes and those under 50 cm⁻¹ raised to that, which understates the entropy of what is loosely bound.", "°C": [200, 300, 400], "forward": {"rev-vdW-DF2_zero_point_change_to_the_top_eV": -0.19, "rev-vdW-DF2_prefactor_over_the_top_at_300_°C_per_s": "1.8e+12", "log10_rate_constant_per_s": {"rev-vdW-DF2": [-0.1, 2.1, 3.7], "r²SCAN+rVV10": [0.3, 2.4, 4.0], "optB88-vdW": [-1.1, 1.3, 3.0], "RPBE": [-3.7, -0.9, 1.1], "range": [4.0, 3.3, 2.9], "range_without_RPBE": [1.4, 1.1, 1.0]}}, "backward": {"rev-vdW-DF2_zero_point_change_to_the_top_eV": 0.01, "rev-vdW-DF2_prefactor_over_the_top_at_300_°C_per_s": "1.2e+13", "log10_rate_constant_per_s": {"rev-vdW-DF2": [-5.3, -2.1, 0.2], "r²SCAN+rVV10": [-3.6, -0.7, 1.4], "optB88-vdW": [-5.4, -2.1, 0.2], "RPBE": [-2.5, 0.2, 2.2], "range": [2.9, 2.3, 2.0], "range_without_RPBE": [1.8, 1.4, 1.2]}}, "from_the_gas": {"about": "Of an ideal gas that is trapped at every collision, and then either leaves or takes this step, on 15 sites a nm².", "collisions_per_site_and_s_at_10_Pa": [5200.0, 4700.0, 4300.0], "log10_chance_per_collision": {"rev-vdW-DF2": [-0.4, -0.9, -1.2], "r²SCAN+rVV10": [-1.6, -2.0, -2.2], "optB88-vdW": [-0.1, -0.5, -0.8], "RPBE": [-20.2, -17.3, -15.3], "range": [20.1, 16.8, 14.5], "range_without_RPBE": [1.5, 1.5, 1.4]}}}, "in_rev-vdW-DF2": {"apart": {"Ni(tmeda)Cl2*": "Cl to 1 Al and 1 Ni; Cl to 1 Al", "Ni(CH3N(CH2)CH2CH2N(CH3)CH3)Cl2*": "Ni to 1 Al and 2 Ni; C to 1 Al and 1 Ni; N to 1 Al; Cl to 1 Al (×2)", "H*": "H to 1 Al and 2 Ni"}, "along_the_path": {"before": {"eV_against_the_top_on_the_structures_mesh": -1.33, "parting_C22–H25_Å": 1.1, "bonded": "Cl to 1 Al (×2)"}, "top": {"eV_against_the_top_on_the_structures_mesh": 0.0, "parting_C22–H25_Å": 1.6, "bonded": "C to 1 Ni; H to 1 Ni; Cl to 1 Al (×2)"}, "after": {"eV_against_the_top_on_the_structures_mesh": -0.83, "parting_C22–H25_Å": 3.38, "bonded": "Ni to 1 Al and 1 Ni; C to 1 Ni; H to 1 Ni; Cl to 1 Al (×2)"}}, "at_the_top": {"bonds_to_the_slab_Å": {"C22–Ni(s)": [2.17], "H25–Ni(s)": [1.54], "Cl26–Al(s)": [2.34], "Cl27–Al(s)": [2.32]}, "own_bonds_Å": {"Ni1–N6": 2.15, "C2–N6": 1.48, "N6–C7": 1.48, "N6–C11": 1.49, "C11–C14": 1.52, "Ni1–N17": 2.05, "C14–N17": 1.48, "N17–C18": 1.49, "N17–C22": 1.49, "Ni1–Cl26": 2.28, "Ni1–Cl27": 2.37}, "bader_charge_e": -0.95, "bader_charges_e": {"Ni1": 0.64, "C2": 0.29, "N6": -0.93, "C7": 0.31, "C11": 0.3, "C14": 0.3, "N17": -0.92, "C18": 0.29, "C22": 0.1, "Cl26": -0.73, "Cl27": -0.73}, "work_function_eV": {"clean": 4.87, "with_it": 3.57}, "d_band_centre_of_the_bonded_atoms_when_clean_eV": -1.54, "moment_of_the_cell_μB": 1.1, "largest_move_of_a_slab_atom_Å": 0.25, "wavenumbers_cm-1": "1030i 35 48 54 78 83 94 122 131 152 161 172 193 206 208 215 218 229 251 275 280 305 327 344 384 408 436 446 472 558 581 676 756 787 908 939 946 991 1001 1038 1057 1078 1092 1112 1149 1168 1185 1226 1235 1256 1275 1332 1357 1372 1384 1400 1412 1418 1425 1435 1438 1442 1446 1453 1467 1727 2883 2884 2895 2905 2923 2929 2936 2974 2998 2999 3015 3029 3048 3053 3060", "structure_Å": "Ni1 0.00 0.00 2.77; C2 -2.90 0.75 3.31; H3 -2.87 1.54 2.55; H4 -3.72 0.98 4.01; H5 -3.10 -0.21 2.81; N6 -1.61 0.69 4.01; C7 -1.74 -0.24 5.16; H8 -2.05 -1.22 4.79; H9 -0.77 -0.35 5.66; H10 -2.49 0.13 5.88; C11 -1.23 2.05 4.48; H12 -2.12 2.68 4.60; H13 -0.77 1.96 5.48; C14 -0.26 2.69 3.50; H15 0.09 3.67 3.89; H16 -0.76 2.88 2.54; N17 0.89 1.79 3.25; C18 1.70 1.62 4.48; H19 2.55 0.97 4.26; H20 2.06 2.60 4.84; H21 1.11 1.14 5.28; C22 1.79 2.35 2.20; H23 2.76 1.86 2.32; H24 1.90 3.43 2.38; H25 0.77 1.75 1.13; Cl26 -0.92 -2.06 2.44; Cl27 2.14 -0.90 2.30; Ni(s) 1.75 2.20 0.04; Al(s) -0.61 -2.05 0.12; Al(s) 1.83 -0.42 0.05"}}, "notes": ["Ni(tmeda)Cl2* is taken as it lands from the gas, with no full bond from its Ni to the slab. A form with one may be much lower, and may be the one in which it lands on another face.", "Whatever has over nine atoms other than H is in a wider cell than the rest. Each energy is taken against its own cell's clean slab."], "doubts": ["Some of these results are doubtful; see the notes after them."], "notes_on_the_results": {"doubts": ["Each method takes the free molecule at its own lowest spin, with 0 unpaired electrons in rev-vdW-DF2, but 2 in r²SCAN+rVV10 and 2 in RPBE. On the surface they all began from rev-vdW-DF2's spin, so one that favours another may bind it too weakly, by up to several tenths of an eV."]}, "run_times": ["a search for a fragment's poses with the learned potential PET-MAD (139 atoms): 612 s on 16 vCPUs (AMD EPYC).", "a search for a step's saddles with the learned potential PET-MAD (139 atoms): 2,435 s on 16 vCPUs (AMD EPYC).", "rev-vdW-DF2 search for a saddle and its ends in our DFT code, with the learned potential PET-MAD choosing the steps, 2 runs (139 atoms): 2,670 to 4,771 s each on 16 vCPUs (AMD EPYC, Intel Xeon).", "rev-vdW-DF2 relaxation of a slab in our DFT code (112 atoms): 39 s on 16 vCPUs (AMD EPYC).", "rev-vdW-DF2 single point on a slab in our DFT code, with a search for lower electronic states, 2 runs (112 atoms): 30 to 340 s each on 16 vCPUs (AMD EPYC).", "r²SCAN+rVV10 single point on a slab in our DFT code, with a search for lower electronic states (112 atoms): 181 s on 16 vCPUs (AMD EPYC).", "optB88-vdW single point on a slab in our DFT code, with a search for lower electronic states (112 atoms): 49 s on 16 vCPUs (AMD EPYC).", "RPBE single point on a slab in our DFT code, with a search for lower electronic states (112 atoms): 39 s on 16 vCPUs (AMD EPYC).", "searches for saddles and their ends with a learned potential, and not DFT (139 atoms): 23 s on one shared H100.", "rev-vdW-DF2 single point on a slab in our DFT code, with a search for lower electronic states (139 atoms): 680 s on 32 vCPUs (Intel Xeon).", "r²SCAN+rVV10 single point on a slab in our DFT code, with a search for lower electronic states (139 atoms): 676 s on 32 vCPUs (AMD EPYC).", "optB88-vdW single point on a slab in our DFT code, with a search for lower electronic states (139 atoms): 276 s on 32 vCPUs (AMD EPYC).", "RPBE single point on a slab in our DFT code, with a search for lower electronic states (139 atoms): 263 s on 32 vCPUs (AMD EPYC).", "rev-vdW-DF2 force constants of an adsorbate by finite differences in our DFT code, 5 runs (139 atoms): 1,278 to 3,806 s each on 16 vCPUs (AMD EPYC, Intel Xeon)."]}